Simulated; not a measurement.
{"formula": "Al(SO4)F", "space_group": "C2/c", "property": "lattice thermal conductivity", "of": {"temperature_K": 300}, "method": {"name": "the phonons' Boltzmann equation with three-phonon, four-phonon and isotope scattering, and wave-like tunnelling between branches, on forces from r²SCAN", "program": "The DFT code, phono3py 4.13 and FourPhonon 1.3, with our own scripts for the force constants", "known_error": "In our test of r²SCAN near 300 K on 44 crystals that are bonded in three dimensions, it lay typically 13% above single crystals' measured values and 50% above polycrystals', and one in ten was off by a factor of 2."}, "notes": ["The crystal is taken as perfectly ordered, and any mixing of its elements on one kind of site, as in a solid solution, would usually lower the conductivity, and greatly if their masses differ widely.", "The conductivity is a mean over directions, for the perfect lattice as it is at 0 K, whether or not that survives to this temperature.", "The force constants were fitted to the forces in 100 randomly displaced supercells, with Born charges found by perturbation theory with r²SCAN.", "The strongest bonds set the cubic forces' share, which says little of a loosely held atom.", "The carriers' medians are weighted by the heat that each mode carries, and that of the free path needn't be the product of the other two. These medians follow whichever modes still carry the heat, so more scattering can raise them.", "Branches are counted from the lowest at each wavevector.", "The phonons' mesh has 490 wavevectors, and a listed mode's share of the heat is that of all its equivalent wavevectors together. The modes nearest Γ also stand for the longer waves that the mesh misses, so their shares, and those of the lowest frequencies, depend on the mesh. The four-phonon rates are sampled at random, so the lifetime and share of a mode that is scattered mostly that way can be far off.", "Tunnelling between branches is in the conductivity, and is left out of the shares of the heat and of the medians.", "An element's sites are numbered in the order in which the structure lists them.", "Wavevectors q are in the reciprocal axes of the conventional cell.", "The remaining notes are on the crystal's structure and ground state.", "The gap in r²SCAN is typically 20 to 30% too narrow, by our tests."], "structure": {"cell": {"a": 6.549, "b": 7.651, "c": 6.81, "beta": 116.28}, "sites": [["Al", "4a", 0, 0, 0], ["S", "4e", 0, 0.3356, 0.25], ["O", "8f", 0.0803, 0.2257, 0.1201], ["O", "8f", 0.187, 0.448, 0.3962], ["F", "4e", 0, 0.9234, 0.25]], "relaxed_in": "r²SCAN", "starting_structure": "a calculated one from the Open Quantum Materials Database"}, "values": {"conductivity_W_per_m_K": 7.8, "conductivity_by_axis_W_per_m_K": {"a": 7.3, "b": 7.1, "c": 8.5}, "principal_conductivities_W_per_m_K": [7.1, 7.3, 8.9], "isotopically_pure_conductivity_W_per_m_K": 7.8, "conductivity_in_100_nm_grains_W_per_m_K": 6.3, "conductivity_by_axis_within_one_100_nm_grain_W_per_m_K": {"a": 6.1, "b": 5.9, "c": 6.7}, "frequency_below_which_heat_is_carried_in_100_nm_grains_cm-1": {"50%": 134, "90%": 410}, "percent_of_heat_by_the_lowest_three_branches_in_100_nm_grains": 46, "lattice_thermal_diffusivity_mm2_per_s": 3.3, "isochoric_heat_capacity_MJ_per_m3_K": 2.36, "heat_carriers": {"median_free_path_nm": 11, "median_speed_km_per_s": 3.7, "median_lifetime_ps": 3.5, "percent_of_heat_capacity_that_carries_half_the_heat": 3.7}, "frequency_below_which_heat_is_carried_cm-1": {"50%": 119, "90%": 380}, "percent_of_heat_by_frequency_cm-1": {"0 to 50": 8, "50 to 100": 32, "100 to 150": 23, "150 to 200": 12, "200 to 250": 6, "250 to 300": 4, "300 to 350": 3, "350 to 400": 3, "400 to 450": 3, "450 to 500": 4, "over 500": 3}, "percent_of_heat_by_branch": {"1": 20, "2": 17, "3": 14, "4": 15, "5": 4, "6": 3, "7 to 42": 28}, "modes_that_carry_the_most_heat": [{"branch": 4, "at": "q = (0, 0, 1/7)", "equivalent_wavevectors": 2, "frequency_cm-1": 62, "speed_km_per_s": 7.5, "lifetime_ps": 33, "percent_of_heat": 4.7}, {"branch": 1, "at": "q = (1/7, 0, −1/7)", "equivalent_wavevectors": 2, "frequency_cm-1": 38, "speed_km_per_s": 5.1, "lifetime_ps": 28, "percent_of_heat": 2.0}, {"branch": 1, "at": "q = (1/7, 0, 0)", "equivalent_wavevectors": 2, "frequency_cm-1": 33, "speed_km_per_s": 3.9, "lifetime_ps": 39, "percent_of_heat": 1.6}, {"branch": 1, "at": "q = (0, 1/5, 1/7)", "equivalent_wavevectors": 4, "frequency_cm-1": 51, "speed_km_per_s": 4.2, "lifetime_ps": 17, "percent_of_heat": 1.5}, {"branch": 3, "at": "q = (0, 1/5, 0)", "equivalent_wavevectors": 2, "frequency_cm-1": 61, "speed_km_per_s": 6.7, "lifetime_ps": 10, "percent_of_heat": 1.5}, {"branch": 3, "at": "q = (1/7, 0, −1/7)", "equivalent_wavevectors": 2, "frequency_cm-1": 59, "speed_km_per_s": 7.2, "lifetime_ps": 11, "percent_of_heat": 1.5}, {"branch": 2, "at": "q = (1/7, 1/5, 0)", "equivalent_wavevectors": 4, "frequency_cm-1": 51, "speed_km_per_s": 3.8, "lifetime_ps": 19, "percent_of_heat": 1.3}, {"branch": 1, "at": "q = (1/7, 1/5, −1/7)", "equivalent_wavevectors": 4, "frequency_cm-1": 40, "speed_km_per_s": 4.2, "lifetime_ps": 14, "percent_of_heat": 1.2}], "heat_capacity_weighted_anharmonic_linewidth_percent_of_frequency": 1.6, "cubic_forces_at_classical_thermal_displacements_percent_of_harmonic": 12, "four_phonon_percent_of_heat_carrying_phonons_scattering": 21, "tunnelling_percent_of_conductivity": 5}, "ground_state": {"method": "r²SCAN", "program": "dft", "energy_above_hull_meV_per_atom": 0, "magnetic_order": "none"}, "notes_on_the_results": {"notes": ["The direction of the lowest principal value lies along b.", "The conductivity would be 41% higher without four-phonon scattering, and 3% lower in the relaxation-time approximation.", "Our own correction for the longest sound waves, which phono3py's mesh samples poorly, gives 8% of the conductivity.", "The grains' walls are taken to scatter every phonon. The conductivity in grains includes 0.40 W/(m K) of tunnelling, which was calculated again with the walls' scattering added to the modes' widths. The values by axis within one grain include tunnelling.", "Tunnelling isn't calculated again for the mean values without four-phonon scattering and with one isotope of each element, but is held at 0.40 W/(m K).", "By the fitted force constants, the lowest optical mode at Γ is 47 cm⁻¹, with 86% of its kinetic energy on O (58% on O2 and 28% on O1); and the lowest mode of the waves that double the cell, at q = (1/2, 1/2, 1/2), is 65 cm⁻¹, with 85% of its kinetic energy on O (51% on O2 and 35% on O1). A mode can be low because its atoms are heavy, so these shares needn't show which atom is held most loosely.", "A separate calculation of its harmonic spectrum, by frozen waves, found no imaginary mode at its own wavevectors.", "The remaining notes are on the crystal's structure and ground state.", "The crystal's relaxation began in space group P-1 with 14 atoms in the primitive cell, and ended within 0.03 Å of the higher symmetry of space group C2/c."]}, "run_times": {"this_property": ["Drawing of randomly displaced supercells: 2 s on 4 vCPUs (Intel Xeon).", "r²SCAN single point, 52 runs: from 6 s (56 atoms, 2×2×2 k-mesh) to 14 s (70 atoms, 2×2×2 k-mesh) on 16 vCPUs, summing to 7.3 min.", "r²SCAN single point, 52 runs: from 11 s (42 atoms, 4 k-points) to 21 s (70 atoms, 4 k-points) on 4 vCPUs (AMD EPYC), summing to 14 min.", "r²SCAN DFPT permittivity and Born charges with their ground state (14 atoms, 72 k-points, further k-points of its own for the field's response): 14 s on 16 vCPUs (AMD EPYC).", "phono3py and FourPhonon, phonon Boltzmann transport with three-phonon scattering and randomly sampled four-phonon processes, after a fit of force constants to given forces (14 atoms, 490 three-phonon q-points): 5.3 min on 16 vCPUs (AMD EPYC).", "Together these used 4.3 vCPU-hours."]}}